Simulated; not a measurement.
{"formula": "ZrS2", "space_group": "P-3m1", "property": "the optical frequencies, with the atoms that move in each", "method": {"name": "lattice dynamics at Γ, starting from the crystal as relaxed in SCAN", "program": "VASP 6.6.1", "run_in": "SCAN", "as_run": ["VASP calculated the vibrations at Γ from displacements in SCAN, for the relaxed crystal."], "in_general": "The harmonic frequencies at the zone centre of the primitive cell are calculated in the ground state's own method and magnetic order, for a metal or an insulator. They leave out the longitudinal shift, anharmonicity and the rest of the zone, so they can't show that a crystal is stable. Against 15 or more crystals' measurements, r²SCAN's and HSE06's highest frequency was typically 2 or 3% off, more if soft. Our DFT code gives the force constants, or VASP the forces on displaced atoms, from which our own scripts take them. The scripts impose the crystal's symmetry and the acoustic sum rule, and find the modes."}, "notes": ["VASP calculated the vibrations at Γ from displacements in SCAN, for the relaxed crystal."], "values": {"lowest_optical_vibration_at_Γ_in_cm⁻¹": 163, "highest_vibration_at_Γ_without_the_longitudinal_shift_in_cm⁻¹": 327}, "structure": {"cell": {"a": 3.692, "c": 6.086}, "sites": [["Zr", "1a", 0, 0, 0], ["S", "2d", "1/3", "2/3", 0.2355]], "relaxed_in": "SCAN", "starting_structure": "a calculated one from the Materials Project"}, "notes_on_the_results": {"notes": ["Optical vibrations at Γ in cm⁻¹, each with the element that has the largest share of its kinetic energy: 163 (×2, 59% S), 253 (×2, 100% S), 316 (100% S), 327 (59% S). In a polar crystal these are the transverse frequencies.", "Each element's frequency in cm⁻¹, if one of its atoms moved in every primitive cell, all in step, with the other atoms held, as a root mean square over sites and directions: Zr 148 and S 232. That leaves out the forces between an atom and its own copies, the nearest 3.7 Å away, so an atom that moved alone could be far faster. The root mean square of all the frequencies at Γ, with the three acoustic ones as zero, is 208 cm⁻¹."]}, "run_times": {"this_calculation": ["VASP, SCAN forces in one displaced cell for Γ phonons, 4 runs (3 atoms, 243 k-points): 47 to 92 s each on 16 vCPUs (AMD EPYC), summing to 4.8 min."]}}